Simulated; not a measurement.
{"step": "Al(CH3)* → Al* + CH3*", "face": "Al₃Ti(110)", "about": "Part of a network of reactions for the thermal atomic layer deposition of Al3Ti on itself. The slab was cut from the crystal at rev-vdW-DF2's lattice (a = 3.833, c = 8.610 Å), and is 8.1 Å thick, with its lowest 57% of atoms held and Al outermost. In rev-vdW-DF2 it had the lowest surface energy of 23 endings of 9 low-index faces that aren't polar, each in its smallest cell, at chemical potentials midway between those of the film's equilibria with its two neighbouring solids. In rev-vdW-DF2's tests of this slab with Cl, CO and an adatom, a finer k-mesh than the energies' moved an energy of adsorption by up to 0.03 eV (1.9%), a wider cell (where the site was the same) by 0.007 eV (0.5%), and more held layers by 0.07 eV (4.5%), where the percentages are of those energies' mean size.", "method": "Plane-wave PAW DFT in our DFT code. rev-vdW-DF2 made the structures and vibrations, from starts that learned potentials proposed, and r²SCAN+rVV10, optB88-vdW and RPBE are single points on those structures. optB88-vdW is close kin to rev-vdW-DF2, so their agreement shows little, and RPBE has no dispersion, so it binds large fragments too weakly. A star marks what is adsorbed. Each fragment is alone in its cell on a clean face, where a film that grows is crowded and rough. Energies are electronic, with no zero-point energy unless they say so. The slab is Al66Ti18, with its lowest 48 atoms held, in a cell of 1.40 nm² by 25 Å, with a dipole correction. Its k-mesh is 2×2 shifted for structures and 3×3 shifted for energies, which are extrapolated from a Gaussian smearing of 0.2 eV. Each energy had a search for lower electronic states. rev-vdW-DF2's also tested for a magnet, and the other methods have spin only where it found one. Wavenumbers are with the slab held still, so by the reduced mass the stretch of a bond to one of its atoms is too low, by up to about half where that atom is much the lighter. Reactants and products are each at their lowest found, and apart, from runs that aren't among those timed here. Atoms count as bonded within 1.22 times the sum of their covalent radii plus 0.1 Å, and hollows of different stacking aren't told apart.", "search": "The learned potential PET-MAD began 18 scans and 40 guesses with the bonds half made, and refined the lowest, which it also tried at 24 other places. Another learned potential climbed from 32 copies of the lowest tops. DFT tried 3 of the lowest paths, and a lower one may exist. Moves between sites and conformers are taken to be faster than the step. One calculator jumped between all these structures, which is the likely cause of any warning on its trajectory's energy.", "known_errors": ["Against 15 barriers of small molecules on Ru, Rh, Ir and NiAl, derived from measurements (three are those of functionals that match molecular beams, one of them RPBE), the mean absolute error was 0.41 eV (46% of the mean size) in rev-vdW-DF2, 0.50 (55%) in r²SCAN+rVV10, 0.35 (39%) in optB88-vdW and 0.16 (18%) in RPBE. On average rev-vdW-DF2 put the 7 from the gas 0.56 eV (77%) too low, the 5 splittings on the surface 0.29 eV (31%) too low and the 3 recombinations 0.28 eV (22%) too high. In rev-vdW-DF2, 29 differences between them of over 0.2 eV (0.87 on average) were 58% off, and 86% had the right sign. So rev-vdW-DF2 missed our pass mark (0.2 eV and 25%, with differences under 50% off and 85% right in sign). RPBE met it. Trends between faces are barely tested. No measured case had a halogen, a precursor or a large ligand, or was on Mo or a silicide.", "In all 26 whole reactions that were checked against tabulated enthalpies (of metal halides, carbonyls and RuO₄), all four methods put the way from the gaseous precursor to the film too far uphill, by a mean 1.6 to 1.9 eV a molecule (47% to 57% of the mean size). Their spread doesn't show this error, and how it's shared among the steps is unknown.", "A random 162 steps were searched again on PET-MAD alone, about three times as hard and from another seed. In rev-vdW-DF2 its top was over 0.1 eV lower (about 14% of a typical barrier) in 24, and that much higher in 11. Only 10 of the lower ones were converged saddles that lead to the products, and those were at most 0.5 eV lower.", "As a test of the program alone, VASP made r²SCAN+rVV10 single points on the same structures for 1099 steps of smaller fragments without spin. Its barriers differed from our DFT code's by a mean 0.004 eV (0.6% of their mean size), and by at most 0.03."], "outcome": "The top is a saddle that was converged on DFT's forces, with a negative curvature along its mode. DFT relaxations from its two sides gave the structures before and after it. Those could stop at 0.05 eV/Å, so either may be a shelf and no true minimum.", "top_above_the_reactants_eV": {"rev-vdW-DF2": 1.08, "r²SCAN+rVV10": 1.27, "optB88-vdW": 1.08, "RPBE": 1.22, "range": "0.19 eV, 16% of their mean size (0.19 eV without RPBE)"}, "reaction_energy_eV": {"rev-vdW-DF2": 0.54, "r²SCAN+rVV10": 0.65, "optB88-vdW": 0.51, "RPBE": 0.55, "range": "0.14 eV, 25% of their mean size (0.14 eV without RPBE)", "signs": "agree"}, "rates": {"about": "By transition-state theory, at kT/h over the highest in free energy of the top and the two sides, with no tunnelling, diffusion or count of equivalent paths. Where two fragments meet, a constant is per site, and is to be multiplied by both coverages. The adsorbate's atoms vibrate harmonically on a rigid slab, with imaginary modes and those under 50 cm⁻¹ raised to that, which understates the entropy of what is loosely bound.", "°C": [200, 300, 400], "forward": {"rev-vdW-DF2_zero_point_change_to_the_top_eV": -0.03, "rev-vdW-DF2_prefactor_over_the_top_at_300_°C_per_s": "8.2e+11", "log10_rate_constant_per_s": {"rev-vdW-DF2": [0.7, 2.7, 4.1], "r²SCAN+rVV10": [-1.3, 1.1, 2.7], "optB88-vdW": [0.7, 2.7, 4.1], "RPBE": [-0.8, 1.5, 3.0], "range": [2.0, 1.6, 1.4], "range_without_RPBE": [2.0, 1.6, 1.4]}}, "backward": {"rev-vdW-DF2_zero_point_change_to_the_top_eV": -0.02, "rev-vdW-DF2_prefactor_over_the_top_at_300_°C_per_s": "1.0e+12", "log10_rate_constant_per_s": {"rev-vdW-DF2": [6.4, 7.4, 8.1], "r²SCAN+rVV10": [5.6, 6.8, 7.5], "optB88-vdW": [6.1, 7.2, 7.9], "RPBE": [5.0, 6.2, 7.1], "range": [1.4, 1.2, 1.0], "range_without_RPBE": [0.8, 0.6, 0.6]}}}, "in_rev-vdW-DF2": {"apart": {"Al(CH3)*": "Al to 4 Al and 1 Ti", "Al*": "Al to 5 Al", "CH3*": "C to 1 Al"}, "along_the_path": {"before": {"eV_against_the_top_on_the_structures_mesh": -1.02, "parting_Al1–C2_Å": 1.97, "bonded": "Al to 4 Al and 1 Ti"}, "top": {"eV_against_the_top_on_the_structures_mesh": 0.0, "parting_Al1–C2_Å": 2.65, "bonded": "Al to 4 Al and 1 Ti; C to 1 Al"}, "after": {"eV_against_the_top_on_the_structures_mesh": -0.58, "parting_Al1–C2_Å": 4.69, "bonded": "Al to 5 Al; C to 1 Al"}}, "at_the_top": {"bonds_to_the_slab_Å": {"Al1–Ti(s)": [2.61], "Al1–Al(s)": [2.71, 2.73, 3.05, 3.09], "C2–Al(s)": [2.08]}, "own_bonds_Å": {"C2–H3": 1.1, "C2–H4": 1.1, "C2–H5": 1.11}, "bader_charge_e": -0.71, "bader_charges_e": {"Al1": 0.05, "C2": -0.77, "H3": -0.02, "H4": 0.0, "H5": 0.02}, "work_function_eV": {"clean": 4.3, "with_it": 4.21}, "d_band_centre_of_the_bonded_atoms_when_clean_eV": 1.23, "largest_move_of_a_slab_atom_Å": 0.28, "wavenumbers_cm-1": "110i 88 99 141 155 218 397 512 624 1165 1378 1384 2876 2933 2981", "structure_Å": "Al1 0.00 0.00 1.25; C2 1.03 -2.19 2.32; H3 0.11 -2.03 2.90; H4 1.84 -1.59 2.77; H5 1.30 -3.25 2.50; Ti(s) -0.42 -0.07 -1.33; Al(s) 1.02 2.21 0.06; Al(s) -1.76 -2.18 -0.05; Al(s) -1.76 2.13 -0.04; Al(s) 1.03 -2.32 0.25"}}, "run_times": ["a search for a fragment's poses with the learned potential PET-MAD (89 atoms): 112 s on 16 vCPUs (AMD EPYC).", "a search for a step's saddles with the learned potential PET-MAD (89 atoms): 1,010 s on 16 vCPUs (Intel Xeon).", "rev-vdW-DF2 search for a saddle and its ends in our DFT code, with the learned potential PET-MAD choosing the steps, 2 runs (89 atoms): 340 to 1,337 s each on 16 vCPUs (AMD EPYC, Intel Xeon).", "rev-vdW-DF2 relaxation of a slab in our DFT code (84 atoms): 22 s on 16 vCPUs (AMD EPYC).", "rev-vdW-DF2 single point on a slab in our DFT code, with a search for lower electronic states, 3 runs (84 to 89 atoms): 16 to 2,256 s each on 16 vCPUs (AMD EPYC, Intel Xeon).", "r²SCAN+rVV10 single point on a slab in our DFT code, with a search for lower electronic states, 2 runs (84 to 89 atoms): 87 to 107 s each on 16 vCPUs (AMD EPYC).", "optB88-vdW single point on a slab in our DFT code, with a search for lower electronic states, 2 runs (84 to 89 atoms): 23 to 64 s each on 16 vCPUs (AMD EPYC, Intel Xeon).", "RPBE single point on a slab in our DFT code, with a search for lower electronic states, 2 runs (84 to 89 atoms): 21 to 55 s each on 16 vCPUs (AMD EPYC, Intel Xeon).", "searches for saddles and their ends with a learned potential, and not DFT (89 atoms): 49 s on one shared H100.", "rev-vdW-DF2 force constants of an adsorbate by finite differences in our DFT code (89 atoms): 299 s on 16 vCPUs (AMD EPYC)."]}